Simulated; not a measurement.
{"formula": "CaFeSi2", "space_group": "P2_1/m", "property": "Bader charges", "method": {"name": "r²SCAN, with Bader's analysis of the density", "program": "our DFT code", "known_error": "In our tests on over 100 crystals, our DFT code's and VASP's mean charges of an element differed by 0.01 e in the median, and by about 0.3 e at most, in perchlorates, where our DFT code's match a calculation with all the electrons."}, "notes": ["Sites are numbered by element in the order of the structure's list, and are given only where an element's atoms differ by 0.05 e or more.", "A Bader charge is not an oxidation state: in a salt it's usually smaller, and in an alloy it also counts how the atoms share the space.", "Our own script averages the atoms' charges, and gives any maximum of the density on a bond between two like atoms of a non-metal or metalloid to those atoms.", "Electrons between the atoms, as in an electride, count as an atom's unless the density has a maximum there.", "The remaining notes are on the crystal's structure and ground state.", "r²SCAN puts the magnetic metals Cr, Fe and Co too low in energy beside many of their compounds, so one that has been made can seem unstable, most of all where that element is among its competing phases.", "r²SCAN can give a metal moments that are too large, or that the real one lacks, and can choose the wrong order."], "structure": {"cell": {"a": 4.464, "b": 3.803, "c": 8.22, "beta": 100.35}, "sites": [["Ca", "2e", 0.0717, 0.25, 0.1959], ["Fe", "2e", 0.3856, 0.25, 0.6135], ["Si", "2e", 0.4692, 0.25, 0.9096], ["Si", "2e", 0.8446, 0.25, 0.5243]], "relaxed_in": "r²SCAN", "starting_structure": "a calculated one from the Alexandria database"}, "values": {"mean_charges_e": {"Ca": 1.35, "Fe": -0.16, "Si": -0.59}, "charges_of_unlike_sites_e": {"Si1": -0.83, "Si2": -0.36}, "mean_basin_volumes_Å3": {"Ca": 13.1, "Fe": 14.7, "Si": 20.4}}, "ground_state": {"method": "r²SCAN", "program": "our DFT code", "energy_above_hull_meV_per_atom": 41, "magnetic_order": "antiferromagnetic"}, "run_times": {"this_property": ["Our DFT code, r²SCAN single point with Bader charges (16 atoms, 330 k-points, spin-polarised): 32 s on 16 vCPUs (AMD EPYC)."]}}